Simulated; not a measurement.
{"formula": "Ba2IrPt3Sn4", "space_group": "P-4m2", "property": "Bader charges", "method": {"name": "r²SCAN, with Bader's analysis of the density", "program": "our DFT code", "known_error": "In our tests on over 100 crystals, our DFT code's and VASP's mean charges of an element differed by 0.01 e in the median, and by about 0.3 e at most, in perchlorates, where our DFT code's match a calculation with all the electrons."}, "notes": ["Sites are numbered by element in the order of the structure's list, and are given only where an element's atoms differ by 0.05 e or more.", "A Bader charge is not an oxidation state: in a salt it's usually smaller, and in an alloy it also counts how the atoms share the space.", "Our own script averages the atoms' charges, and gives any maximum of the density on a bond between two like atoms of a non-metal or metalloid to those atoms.", "Electrons between the atoms, as in an electride, count as an atom's unless the density has a maximum there.", "The values leave out spin–orbit coupling."], "structure": {"cell": {"a": 4.695, "c": 10.876}, "sites": [["Ba", "2g", 0, 0.5, 0.2465], ["Ir", "1a", 0, 0, 0], ["Pt", "1b", 0.5, 0.5, 0], ["Pt", "2g", 0, 0.5, 0.6272], ["Sn", "1c", 0.5, 0.5, 0.5], ["Sn", "1d", 0, 0, 0.5], ["Sn", "2g", 0, 0.5, 0.8791]], "relaxed_in": "r²SCAN", "starting_structure": "a calculated one from the Alexandria database"}, "values": {"mean_charges_e": {"Ba": 1.31, "Ir": -1.0, "Pt": -1.23, "Sn": 0.52}, "charges_of_unlike_sites_e": {"Pt1": -0.99, "Pt2": -1.36}, "mean_basin_volumes_Å3": {"Ba": 25.1, "Ir": 25.5, "Pt": 26.8, "Sn": 20.9}}, "ground_state": {"method": "r²SCAN", "program": "our DFT code", "energy_above_hull_meV_per_atom": 26, "magnetic_order": "none"}, "run_times": {"this_property": ["Our DFT code, r²SCAN single point with Bader charges (10 atoms, 384 k-points): 54 s on 4 vCPUs (AMD EPYC)."]}}